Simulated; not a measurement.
{"formula": "BaCeBS4", "space_group": "P2_1/m", "property": "magnetic ordering temperature, exchange couplings and magnons", "method": {"name": "r²SCAN fit to collinear orders' energies, with a classical Monte Carlo", "program": "The DFT code and UppASD 6.0.2", "known_error": "Our tests had too few crystals with such spins to give its error."}, "notes": ["The couplings are from the energies of collinear orders, with the relaxed crystal held. 14 runs were made, in cells of up to 28 atoms. The k-meshes have 32 to 60 points. The order's distortion, which is averaged out of the structure, is left out of these runs too. It lowers the calculated order, so the model can understate that order's stability and its ordering temperature.", "The Curie–Weiss temperature is much rougher than an ordering temperature, and can have the wrong sign where couplings compete.", "With the same couplings, quantum spins S would have mean-field and Curie–Weiss temperatures (S + 1)/S times as large as these classical ones.", "The remaining notes are on the crystal's structure and ground state.", "r²SCAN leaves the 4f electron of trivalent Ce at the Fermi level, which can make an insulator a metal. A partly filled 4f shell has several states in r²SCAN, and a calculation can end in one that is up to 0.1 eV per atom above the lowest.", "r²SCAN can choose the wrong magnetic order, or give one to a crystal that really has none."], "caution": "Some of these results are doubtful; see the notes after them.", "structure": {"cell": {"a": 6.126, "b": 6.461, "c": 8.583, "beta": 108.95}, "sites": [["Ba", "2e", 0.2047, 0.25, 0.4214], ["Ce", "2e", 0.2779, 0.25, 0.9534], ["B", "2e", 0.6984, 0.25, 0.802], ["S", "2e", 0.8634, 0.25, 0.0411], ["S", "2e", 0.8941, 0.25, 0.6622], ["S", "4f", 0.5017, 0.0088, 0.756]], "relaxed_in": "r²SCAN", "starting_structure": "a calculated one from the Alexandria database"}, "values": {"neel_temperature_K": null}, "ground_state": {"method": "r²SCAN", "program": "dft", "energy_above_hull_meV_per_atom": 3, "magnetic_order": "antiferromagnetic"}, "notes_on_the_results": {"notes": ["Those differ slightly, which adds to the error of any difference between the runs, and can by itself fail a check.", "The fit is too poor for any of the figures below to be given as a value. Such a misfit comes from couplings of more than two spins, from orbitals that are filled differently in different orders, or from longer couplings than could be fitted.", "They are fitted to E = −Σ J e·e over pairs of unit vectors, so a positive J favours parallel spins. There are 5 couplings, out to 8.1 Å, which take in those of longer bonds. Of the couplings, 1 is too small to tell from none, and taken as none. The fit misses the energies by 1.0 meV per spin, where those energies span 16 meV per spin. The spins are Ce 1.0 μB, by the orders' net moments. Spin–orbit coupling is left out, and the functional describes the f moments of Ce badly, so what follows may be far from the truth.", "The chief couplings in meV, each with the first atom's number of such neighbours and how their spins lie: Ce–Ce +3.22 (2 at 4.13 Å, half opposed), +2.29 (2 at 4.94 Å, half opposed), −1.94 (2 at 6.13 Å, opposed), −3.76 (2 at 6.46 Å, opposed).", "All of one atom's couplings add up to: Ce +11.4 meV. In such a sum each counts as positive where it favours this order. In the model, parallel spins lie 5.9 meV per spin above this order, with the structure held.", "This order isn't quite stable in the model, but cooling it in UppASD finds nothing that is lower by a thousandth of its energy.", "In a classical Monte Carlo (UppASD) it orders at 14 K, against 44 K in mean field. In one direction its order has next to no stiffness, since its layers or chains are hardly coupled or since couplings cancel, and a lone layer or chain of such spins never quite orders. So the Monte Carlo's figure is only an estimate: the temperature at which the order spreads across the finite sample that was simulated, or across one of its layers. Whether and where the real crystal orders would depend on its anisotropy and on quantum fluctuations, which are left out. Couplings that oppose this order cancel 33% of those that favour it. The Monte Carlo's figure is sensitive to errors in that share. The Curie–Weiss temperature is −1.5 K for these classical spins.", "Since this order isn't stable in the model, it has no magnons.", "The remaining notes are on the crystal's structure and ground state.", "In its magnetic order, a distortion strains the crystal by up to 0.4% and shifts atoms by up to 0.03 Å, which is averaged out in the structure that is given.", "Beside the open 4f shell of trivalent Ce, the gap in r²SCAN usually opens at the 4f levels, and one of this size was typically a third of HSE06's in our tests."]}, "run_times": {"this_property": ["r²SCAN single point, 2 runs (28 atoms, 36 k-points, spin-polarised): 35 to 54 s each on 16 vCPUs (Intel Xeon).", "r²SCAN single point, 2 runs (14 atoms, 60 k-points, spin-polarised): 1.7 to 4.8 min each on 4 vCPUs (Intel Xeon).", "r²SCAN single point, 10 runs (28 atoms, spin-polarised): from 44 s (36 k-points) to 2.7 min (32 k-points) on 16 vCPUs (Intel Xeon), summing to 13 min.", "UppASD, classical Heisenberg Monte Carlo temperature scan with the model's ground state (4 spins and 16 couplings per cell, supercells of some thousands of spins): 17 s on 16 vCPUs (Intel Xeon).", "Together these used 4.4 vCPU-hours."]}}